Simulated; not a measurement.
{"formula": "LaNiSb", "space_group": "P6_3mc", "property": "optical response and colour of a metal", "method": {"name": "r²SCAN", "program": "dft", "known_error": "In our tests on 21 metals, its reflectance near 633 nm missed the measured one by 4 percentage points in the median, but by 19 to 28 in copper, TiN and AuAl₂, and in an earlier test by 38 in VN."}, "notes": ["The spectrum is that of independent particles, without local fields or spin–orbit coupling. The free electrons' damping isn't calculated, but taken as 0.1 eV. The transitions between bands are smeared by 0.1 eV, and their lifetimes, which would smooth peaks and dips, are left out.", "A reflectance is a flat surface's at normal incidence, and the colour is that of its mirror reflection in daylight. They and ε are means over polarisations. The film is free-standing and has that mean ε, and the sunlight is AM1.5G. The sphere is far smaller than the wavelength, and a value for a range is a mean over photon energy. The dip is the lowest clear local minimum from 390 to 750 nm, and its place is only rough.", "r²SCAN misplaces the f levels of La, so the transitions from or to them are unreliable.", "The lowest plasmon is taken as the first energy at which ε₁ rises through zero with an ε₂ under 2, or under 5 if that zero is sharp. The strongest peak of energy loss can lie far higher. Over 8 eV ε₁ often grazes zero, so the plasmon can be many eV wide, and another zero could have counted. Its energy hasn't been tested against measurement."], "values": {"unscreened_plasma_energy_of_free_electrons_eV": 2.18, "least_unscreened_plasma_energy_over_polarisations_eV": 1.35, "polarisation_of_plasmon_and_onset": "across c", "lowest_plasmon_eV": 13.03, "interband_onset_eV": null, "reflectance_percent": {"450 nm": 34, "550 nm": 42, "633 nm": 46, "650 nm": 47}, "permittivity_at_633_nm": {"ε1": 2.4, "ε2": 15}, "dip_in_reflectance": {"wavelength_nm": 470, "reflectance_percent": 33}, "interband_ε2": {"0.5 eV": 3.6, "0.75 eV": 28, "1 eV": 23, "1.25 eV": 19, "1.5 eV": 17, "2 eV": 14, "3 eV": 11, "5 eV": 12}, "colour_CIELAB": {"L*": 71, "a*": 2, "b*": 9, "C*": 9}, "sunlight_absorbed_by_an_opaque_piece_percent": 54, "daylight_through_a_10_nm_film_percent": 37, "width_of_hyperbolic_range_eV": 0.11, "absorption_of_a_small_sphere_in_water_um2_per_um3": {"400 to 700 nm": 16, "700 to 1350 nm": 5.5}, "mean_interband_ε2_from_800_to_2500_nm": 20}, "structure": {"cell": {"a": 4.398, "c": 8.531}, "sites": [["La", "2a", 0, 0, 0], ["Ni", "2b", "1/3", "2/3", 0.2416], ["Sb", "2b", "1/3", "2/3", 0.7507]], "relaxed_in": "r²SCAN", "starting_structure": "a calculated one from the Alexandria database"}, "ground_state": {"method": "r²SCAN", "program": "dft", "energy_above_hull_meV_per_atom": 54, "magnetic_order": "none"}, "notes_on_the_results": {"notes": ["The free electrons' plasma energy is 2.18 eV (2.5 across c and 1.3 along c). The plasmon is given for light polarised across c, where the crystal conducts best. That polarisation's ε₁ first rises through zero at 0.49 eV, but with an ε₂ of 10 that is too damped to count as a plasmon. The lowest zero that is sharp, or has little loss, is the plasmon at 13.03 eV.", "Up to 8 eV, the mean ε₂ of the transitions between bands has local peaks of 33 at 0.8 eV, 13 at 4.9 eV and 8.3 at 6.3 eV. For light polarised across c, the ε₂ of the transitions between bands is already over 1 at 0.3 eV, the lowest energy that is looked at, so no onset is given. A clear window, in which it stays under 1 just above the plasmon, is looked for only where the plasmon lies under 5 eV.", "At 633 nm, by axis, ε is 4.6 + 14i across c and −2.0 + 17i along c. Depending on the polarisation, it reflects 43% across c and 54% along c, a contrast of 11 points.", "Between 0.5 and 5 eV, a small sphere of it in water absorbs with its most prominent peak at 3.92 eV, where its cross-section for each volume is 37 μm² per μm³ and ε is 0.65 + 8.2i for the polarisation that absorbs most. The sphere's plasmon needs ε₁ near −3.5 and a small ε₂.", "From 0.3 eV, the lowest energy that is looked at, to 0.41 eV the crystal is hyperbolic: ε₁ is negative for one polarisation and positive for another, and in both larger in size than ε₂. The loss matters least at 0.36 eV, where ε is −29 + 25i across c and 19 + 3.7i along c. Its upper end is set by the negative ε₁, and just beyond it ε is −14 + 15i across c."]}, "run_times": {"this_property": ["r²SCAN single point with independent-particle optics (6 atoms, 500 k-points, 120 bands, k·p interpolation between the k-points): 73 s on 4 vCPUs (AMD EPYC)."]}}